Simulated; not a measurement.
{"series": "Competing phases: rutile TiO₂ with 1 M for Ti and 1 O vacancy in 12 formula units, in the lowest arrangement found, stress-free", "what_changes": "M", "about": "These values are gathered from the members' own records, and the series may have further members that aren't given here. A pair of members is compared in the methods that have both. The methods disagree on it if two put it in opposite orders, each by more than any stated margin, and it's otherwise too close to tell if one is within that margin. Signs are counted likewise. A percentage is null where the mean size is within the margin. Agreement between methods doesn't show that they're right.", "quantities": [{"quantity": "the anatase phase's energy over the rutile one's, in meV per formula unit", "methods_and_checks": ["DFT in VASP at 0 K, in small ordered cells, from structures that the learned potential PET-MAD proposed. Each functional has its own relaxations, but for HSE06, which is on the r²SCAN+rVV10 structures. Of the checks against measurements that bear on such cells, r²SCAN+rVV10 passed none and missed 1, as the members' records say. A doped cell is one arrangement in one shape of cell, either of which can decide the sign of a change. Every method here puts undoped anatase, brookite and α-PbO₂-type TiO₂ below rutile, though all three are measured to lie above it."], "members": [{"member": "Ba", "note": "From some starts the learned potential relaxed the rutile cell into another structure, which it put about 94 meV per formula unit lower, so that cell is probably only metastable. The rutile cell is partly rebuilt, since its framework has 6 bonds that the ideal phase lacks. The anatase cell is partly rebuilt, since its framework has 6 bonds that the ideal phase lacks.", "r²SCAN+rVV10": -125.7, "PBEsol": -162.3, "LDA": -141.9, "HSE06": -199.7}, {"member": "Be", "r²SCAN+rVV10": -10.3, "PBEsol": -61.2, "LDA": -35.1, "HSE06": -85.6}, {"member": "Ca", "note": "The rutile cell is partly rebuilt, since its framework has 2 bonds that the ideal phase lacks. ", "r²SCAN+rVV10": -51.8, "PBEsol": -107.6, "LDA": -74.9, "HSE06": -149.3}, {"member": "Mg", "r²SCAN+rVV10": -4.6, "PBEsol": -61.1, "LDA": -25.8, "HSE06": -97.3}, {"member": "Pb", "note": "The rutile cell is partly rebuilt, since its framework has 2 bonds that the ideal phase lacks. The anatase cell is partly rebuilt, since its framework has 2 bonds that the ideal phase lacks.", "r²SCAN+rVV10": -49.9, "PBEsol": -98.5, "LDA": -72.7, "HSE06": -129.6}, {"member": "Sr", "note": "The rutile cell is partly rebuilt, since its framework has 9 bonds that the ideal phase lacks. The rutile cell is at the edge of what counts as that phase, since in r²SCAN+rVV10, PBEsol and the LDA its bonds or its shape have changed by more than the search itself allowed. The anatase cell is partly rebuilt, since its framework has 4 bonds that the ideal phase lacks.", "r²SCAN+rVV10": -5.8, "PBEsol": -52.6, "LDA": -31.6, "HSE06": -81.8}, {"member": "Zn", "r²SCAN+rVV10": 9.3, "PBEsol": -46.2, "LDA": -9.2, "HSE06": -88.4}], "agreement": {"margin": 1.5, "all methods": {"on_each_member's_sign": {"agree": 6, "disagree": 1}, "on_each_pair's_order": {"agree": 17, "disagree": 4}}, "PBEsol against r²SCAN+rVV10": {"on_each_member's_sign": {"agree": 6, "disagree": 1}, "on_each_pair's_order": {"agree": 19, "disagree": 0, "too_close_to_tell": 2}, "mean_difference": -50.1, "mean_absolute_difference_as_percent_of_the_mean_size": 136.2, "mean_absolute_difference_in_changes_between_members_as_percent_of_their_mean_size": 15.6}, "LDA against r²SCAN+rVV10": {"on_each_member's_sign": {"agree": 6, "disagree": 1}, "on_each_pair's_order": {"agree": 20, "disagree": 0, "too_close_to_tell": 1}, "mean_difference": -21.8, "mean_absolute_difference_as_percent_of_the_mean_size": 59.2, "mean_absolute_difference_in_changes_between_members_as_percent_of_their_mean_size": 8.0}, "HSE06 against r²SCAN+rVV10": {"on_each_member's_sign": {"agree": 6, "disagree": 1}, "on_each_pair's_order": {"agree": 17, "disagree": 3, "too_close_to_tell": 1}, "mean_difference": -84.7, "mean_absolute_difference_as_percent_of_the_mean_size": 230.3, "mean_absolute_difference_in_changes_between_members_as_percent_of_their_mean_size": 24.3}}}, {"quantity": "the α-PbO₂-type phase's energy over the rutile one's, in meV per formula unit", "methods_and_checks": ["DFT in VASP at 0 K, in small ordered cells, from structures that the learned potential PET-MAD proposed. Each functional has its own relaxations, but for HSE06, which is on the r²SCAN+rVV10 structures. Of the checks against measurements that bear on such cells, r²SCAN+rVV10 passed none and missed 1, as the members' records say. A doped cell is one arrangement in one shape of cell, either of which can decide the sign of a change. Every method here puts undoped anatase, brookite and α-PbO₂-type TiO₂ below rutile, though all three are measured to lie above it."], "members": [{"member": "Ba", "note": "From some starts the learned potential relaxed the rutile cell into another structure, which it put about 94 meV per formula unit lower, so that cell is probably only metastable. The rutile cell is partly rebuilt, since its framework has 6 bonds that the ideal phase lacks. From some starts the learned potential relaxed the α-PbO₂-type cell into another structure, which it put about 20 meV per formula unit lower, so that cell is probably only metastable. The α-PbO₂-type cell is partly rebuilt, since its framework has 8 bonds that the ideal phase lacks.", "r²SCAN+rVV10": -96.8, "PBEsol": -94.0, "LDA": -101.8, "HSE06": -88.8}, {"member": "Be", "note": "The α-PbO₂-type cell ends in another form in r²SCAN+rVV10 than in the LDA, so their values are for different structures, in which some distances differ by about 0.5 Å or more, even at one volume.", "r²SCAN+rVV10": -10.7, "PBEsol": -3.5, "LDA": -14.6, "HSE06": 10.1}, {"member": "Ca", "note": "The rutile cell is partly rebuilt, since its framework has 2 bonds that the ideal phase lacks. The α-PbO₂-type cell is partly rebuilt, since its framework has 2 bonds that the ideal phase lacks.", "r²SCAN+rVV10": -47.2, "PBEsol": -45.8, "LDA": -47.9, "HSE06": -41.4}, {"member": "Mg", "r²SCAN+rVV10": -10.1, "PBEsol": -4.5, "LDA": -12.7, "HSE06": 9.6}, {"member": "Pb", "note": "The rutile cell is partly rebuilt, since its framework has 2 bonds that the ideal phase lacks. The α-PbO₂-type cell is partly rebuilt, since its framework has 2 bonds that the ideal phase lacks.", "r²SCAN+rVV10": -56.2, "PBEsol": -44.7, "LDA": -60.3, "HSE06": -29.1}, {"member": "Sr", "note": "The rutile cell is partly rebuilt, since its framework has 9 bonds that the ideal phase lacks. The rutile cell is at the edge of what counts as that phase, since in r²SCAN+rVV10, PBEsol and the LDA its bonds or its shape have changed by more than the search itself allowed. The α-PbO₂-type cell is partly rebuilt, since its framework has 7 bonds that the ideal phase lacks.", "r²SCAN+rVV10": -22.8, "PBEsol": -21.3, "LDA": -33.3, "HSE06": -11.7}, {"member": "Zn", "r²SCAN+rVV10": -4.3, "PBEsol": 3.0, "LDA": -4.2, "HSE06": 15.7}], "agreement": {"margin": 1.5, "all methods": {"on_each_member's_sign": {"agree": 4, "disagree": 3}, "on_each_pair's_order": {"agree": 19, "disagree": 1, "too_close_to_tell": 1}}, "PBEsol against r²SCAN+rVV10": {"on_each_member's_sign": {"agree": 6, "disagree": 1}, "on_each_pair's_order": {"agree": 19, "disagree": 0, "too_close_to_tell": 2}, "mean_difference": 5.33, "mean_absolute_difference_as_percent_of_the_mean_size": 15.0, "mean_absolute_difference_in_changes_between_members_as_percent_of_their_mean_size": 11.4}, "LDA against r²SCAN+rVV10": {"on_each_member's_sign": {"agree": 7, "disagree": 0}, "on_each_pair's_order": {"agree": 20, "disagree": 0, "too_close_to_tell": 1}, "mean_difference": -3.81, "mean_absolute_difference_as_percent_of_the_mean_size": 10.8, "mean_absolute_difference_in_changes_between_members_as_percent_of_their_mean_size": 10.3}, "HSE06 against r²SCAN+rVV10": {"on_each_member's_sign": {"agree": 4, "disagree": 3}, "on_each_pair's_order": {"agree": 19, "disagree": 1, "too_close_to_tell": 1}, "mean_difference": 16.1, "mean_absolute_difference_as_percent_of_the_mean_size": 45.3, "mean_absolute_difference_in_changes_between_members_as_percent_of_their_mean_size": 24.2}}}]}